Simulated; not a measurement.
{"formula": "C4H10O3S", "space_group": "P2_1/c", "property": "Bader charges", "method": {"name": "r²SCAN+rVV10, with Bader's analysis of the density", "program": "our DFT code", "known_error": "In our tests on over 100 crystals, our DFT code's and VASP's mean charges of an element differed by 0.01 e in the median, and by about 0.3 e at most, in perchlorates, where our DFT code's match a calculation with all the electrons."}, "notes": ["Sites are numbered by element in the order of the structure's list, and are given only where an element's atoms differ by 0.05 e or more.", "A Bader charge is not an oxidation state: in a salt it's usually smaller, and in an alloy it also counts how the atoms share the space.", "Our own script averages the atoms' charges, and gives any maximum of the density on a bond between two like atoms of a non-metal or metalloid to those atoms.", "The remaining notes are on the crystal's structure and ground state.", "In a crystal of molecules, the gap in r²SCAN+rVV10 was typically 35 to 45% narrower than by G₀W₀ in our tests."], "values": {"mean_charges_e": {"C": 0.19, "H": 0.18, "O": -1.25, "S": 1.22}, "charges_of_unlike_sites_e": {"C1": 0.54, "C2": -0.15, "C3": -0.17, "C4": 0.54, "H1": 0.04, "H2": 0.03, "H3": 0.63, "H4": 0.1, "H5": 0.09, "H6": 0.03, "H7": 0.63, "H8": 0.08, "H9": 0.1, "H10": 0.03, "O1": -1.19, "O2": -1.35, "O3": -1.2}, "mean_basin_volumes_Å3": {"C": 8.1, "H": 5.3, "O": 16.3, "S": 16.7}}, "structure": {"cell": {"a": 10.969, "b": 4.669, "c": 14.166, "beta": 123.43}, "sites": [["C", "4e", 0.0124, 0.22, 0.1353], ["C", "4e", 0.1407, 0.6945, 0.9019], ["C", "4e", 0.4285, 0.6704, 0.0608], ["C", "4e", 0.4346, 0.246, 0.8279], ["H", "4e", 0.0387, 0.1946, 0.5764], ["H", "4e", 0.0881, 0.1821, 0.7184], ["H", "4e", 0.1005, 0.6409, 0.6311], ["H", "4e", 0.1544, 0.4624, 0.9119], ["H", "4e", 0.1674, 0.7288, 0.3424], ["H", "4e", 0.3451, 0.1153, 0.3139], ["H", "4e", 0.3441, 0.6182, 0.2548], ["H", "4e", 0.4061, 0.0585, 0.5588], ["H", "4e", 0.4366, 0.7296, -0.0102], ["H", "4e", 0.448, 0.2156, 0.2576], ["O", "4e", 0.0218, 0.5829, 0.6404], ["O", "4e", 0.2381, 0.7348, 0.1192], ["O", "4e", 0.4036, 0.5462, 0.3327], ["S", "4e", 0.2706, 0.6393, 0.5359]], "relaxed_in": "r²SCAN+rVV10", "starting_structure": "a measured one from the Crystallography Open Database"}, "ground_state": {"method": "r²SCAN+rVV10", "program": "our DFT code", "energy_above_hull_meV_per_atom": 179, "magnetic_order": "none"}, "run_times": {"this_property": ["Our DFT code, r²SCAN+rVV10 single point with Bader charges (72 atoms, 60 k-points): 27 s on 16 vCPUs (Intel Xeon)."]}}